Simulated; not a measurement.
{"formula": "Sn2GeSi", "space_group": "I-42d", "property": "band gap", "method": {"name": "HSE06, without phonons or spin–orbit coupling, but for the values that name the coupling", "program": "dft"}, "notes": ["The change that spin–orbit coupling makes to the gap is from HSE06 made self-consistent with it.", "In our tests on 16 gaps under 4 eV, HSE06 with the coupling was 0.2 eV narrower than measured on average, and it can be 1 eV narrower in an ionic crystal.", "The remaining notes are on the crystal's structure and ground state.", "The ground state's two gaps alone don't show whether spin–orbit coupling has inverted the bands."], "values": {"band_gap_eV": 0.59, "gap_type": "direct", "valence_top_at": "Γ", "conduction_bottom_at": "Γ", "least_direct_gap_eV": 0.59, "band_gap_with_spin_orbit_eV": 0.46, "least_direct_gap_with_spin_orbit_eV": 0.46}, "structure": {"cell": {"a": 6.071, "c": 12.134}, "sites": [["Sn", "8d", 0.2558, 0.25, 0.125], ["Ge", "4a", 0, 0, 0], ["Si", "4b", 0, 0, 0.5]], "relaxed_in": "r²SCAN", "starting_structure": "a calculated one from the Alexandria database"}, "ground_state": {"method": "r²SCAN", "program": "dft", "energy_above_hull_meV_per_atom": 91, "band_gap_eV": 0.31, "band_gap_with_spin_orbit_eV": 0.2, "magnetic_order": "none"}, "notes_on_the_results": {"on_the_method": {"known_error": "In our tests on 27 semiconductors to which it gave under 1 eV, HSE06 missed the measured gap by 0.2 eV on average."}}, "run_times": {"this_property": ["HSE06 single point with band energies (8 atoms, 75 k-points, bands at 5 k-points): 31 s on 16 vCPUs (AMD EPYC).", "HSE06+SOC single point (8 atoms, 75 k-points): 1.8 min on 16 vCPUs (AMD EPYC).", "HSE06+SOC single point with band energies (8 atoms, 75 k-points, bands at 3 k-points): 4.7 min on 16 vCPUs (AMD EPYC).", "Together these used 1.9 vCPU-hours."]}}